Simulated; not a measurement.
{"reaction": "Rh(thd)(C2H4)2 → Rh(thd)(C2H4) + C2H4", "what": "Loss of C2H4 from bis(ethylene)(2,2,6,6-tetramethyl-3,5-heptanedionato)rhodium as a neutral molecule, in the gas", "ligands": {"thd": "2,2,6,6-tetramethyl-3,5-heptanedionato", "C2H4": "ethylene"}, "about": "Each species is calculated as one uncharged molecule in vacuum, in its lowest form found, whatever its form in a real solid, liquid or vapour. Molecules are chosen to fill series, and some have never been made.", "series": ["Loss of C2H4 from Rh(C2H4)2Z as a neutral molecule, in the gas"], "method": {"program": "The DFT code, in Gaussian basis sets, with all electrons and scalar relativity (X2C).", "structures": "Shapes, conformers and spins were searched with the learned potential OrbMol-v2. The lowest few of each spin were then relaxed in PBE0-D3(BJ), which also gave the harmonic vibrations. That used x2c-TZVPPall on C and H, and the energies' basis on other atoms.", "energies": "Single points on those structures, each with a search for lower electronic states, in x2c-TZVPPall (quadruple zeta from K on) with added diffuse functions, and with no counterpoise correction. Open shells are unrestricted, and so is a singlet where that lowers it. Each species has the spin that is lowest in ωB97M-V, which is the main method. ωB97M(2) is a double hybrid. Its second-order term can fail badly for a partly filled d shell, above all in the first row.", "thermal_terms": "An ideal gas at 1 bar, of rigid rotors with PBE0-D3(BJ)'s unscaled harmonic vibrations. The entropy of modes under about 100 cm⁻¹ is damped by Grimme's formula. Only one conformer counts, so entropies and free energies of floppy molecules are rough. All the methods share these terms, and the spin–orbit shift.", "charges_and_bond_orders": "Intrinsic charges and spin populations come from the DFT code's own form of intrinsic atomic orbitals, and bond orders are Wiberg–Mayer indices in similar orbitals.", "spin_orbit_coupling": "Its shift is that of self-consistent two-component PBE0, in a triple-zeta basis with spin–orbit core potentials on heavy atoms. A light degenerate radical has its first-order lowering instead, and a free F, Cl or Br atom has its hydride's shift plus that lowering (an atom's from the DFT code's built-in PBE atom)."}, "check_against_measurements": "This reaction counts as unchecked, as the check had too few cases like it. On 25 measured binding enthalpies of neutral ligands (mostly CO on transition metals, and amines and ethers on group 13), ωB97M-V is off by a mean of 13 kJ/mol (12%), and misses the marks that were set beforehand.", "check_of_the_search": "Of 139 random reactions that were searched again, with 2.5 times the effort and other random starts, 0 of 263 species and 2 of 32 saddles came out over 4 kJ/mol lower. The largest fall in a barrier was 41 kJ/mol (13%). The reaction enthalpies moved by a mean of 0.1 kJ/mol (0.04%). That leaves out 1 whose repeat hadn't ended.", "products_less_reactants": {"enthalpy_at_298_K_kJ_per_mol": {"ωB97M-V": 164.4, "PBE0-D3(BJ)": 176.7, "r²SCAN-D4": 190.7, "ωB97M(2)": 189.0}, "agreement": "The 4 values agree on its sign. They span 26 kJ/mol, or 16% of ωB97M-V's.", "its_parts_kJ_per_mol": {"ωB97M-V electronic energy": 173.4, "spin–orbit shift": -0.8, "PBE0-D3(BJ) zero-point energy": -11.7, "heating to 298 K": 3.4}, "PBE0-D3(BJ)_entropy_at_298_K_J_per_mol_K": 181, "ωB97M-V_Gibbs_energy_at_1_bar_kJ_per_mol": {"298 K": 110, "500 K": 73, "700 K": 37}, "D3(BJ)_dispersion's_part_of_PBE0's_value_kJ_per_mol": 17.3}, "the_broken_bond_in_PBE0-D3(BJ)": {"ligand": "C2H4", "binds": "by 2 of its 2 possible donor atoms", "distances_Å": {"Rh–C": [2.101, 2.101]}, "sum_of_those_bonds'_orders": 1.09, "ligand's_intrinsic_charge_e": -0.1, "ligand's_Bader_charge_e": -0.06, "electronic_energy_to_part_the_unrelaxed_fragments_kJ_per_mol": 230, "their_relaxation_afterwards_kJ_per_mol": {"the rest": -11, "the ligand": -33}}, "ceilings_on_the_rate": {"method": "A rough ceiling, as no path was searched: the equilibrium constant, times the rate at which the two products would rejoin if every collision of hard spheres 5 Å across did so, and at most kT/h. A barrier to rejoining, a change of spin or the need to line up makes the real rate lower, perhaps by powers of ten. It's the forward rate alone, in the high-pressure limit, so a small molecule at a reactor's pressure can be far slower, and a surface far faster. The rates aren't checked against measurements, and an error of 10 kJ/mol changes one 8-fold at 300 °C. The methods share their entropies, whose error can be tenfold too, and isn't in the spread.", "200 °C": {"log10_of_the_rate_per_s": {"ωB97M-V": 1.3, "PBE0-D3(BJ)": -0.1, "r²SCAN-D4": -1.7, "ωB97M(2)": -1.5}, "spread_across_methods_in_powers_of_ten": 2.9, "in_ωB97M-V": {"set_by": "the products' parting", "ΔH_kJ_per_mol": 163, "log10_of_the_prefactor_of_exp(−ΔH/RT)_per_s": 19.2}}, "300 °C": {"log10_of_the_rate_per_s": {"ωB97M-V": 4.4, "PBE0-D3(BJ)": 3.2, "r²SCAN-D4": 2.0, "ωB97M(2)": 2.1}, "spread_across_methods_in_powers_of_ten": 2.4, "in_ωB97M-V": {"set_by": "the products' parting", "ΔH_kJ_per_mol": 162, "log10_of_the_prefactor_of_exp(−ΔH/RT)_per_s": 19.1}}, "400 °C": {"log10_of_the_rate_per_s": {"ωB97M-V": 6.6, "PBE0-D3(BJ)": 5.6, "r²SCAN-D4": 4.5, "ωB97M(2)": 4.6}, "spread_across_methods_in_powers_of_ten": 2.0, "in_ωB97M-V": {"set_by": "the products' parting", "ΔH_kJ_per_mol": 160, "log10_of_the_prefactor_of_exp(−ΔH/RT)_per_s": 19.0}}}, "species": [{"species": "Rh(thd)(C2H4)2", "name": "bis(ethylene)(2,2,6,6-tetramethyl-3,5-heptanedionato)rhodium", "formula": "C15H27O2Rh", "spin": "singlet", "spins_tried": ["singlet", "triplet"], "starts_relaxed": {"by the learned potential": 62, "by DFT, until clearly higher": 4}, "in_PBE0-D3(BJ)": {"bonds_to_the_centre": [{"ligand": "thd", "count": 1, "binds": "by 2 of its 2 possible donor atoms", "distances_Å": {"Rh–O": [2.028, 2.029]}, "sum_of_those_bonds'_orders": 0.69, "ligand's_intrinsic_charge_e": -0.5}, {"ligand": "C2H4", "count": 2, "binds": "by 2 of its 2 possible donor atoms", "distances_Å": {"Rh–C": [2.101, 2.101]}, "sum_of_those_bonds'_orders": 1.09, "ligand's_intrinsic_charge_e": -0.1}], "angles_degrees": {"C2H4–Rh–C2H4": [97], "C2H4–Rh–O": [86, 177], "O–Rh–O": [90]}, "centre's_charge_e": {"intrinsic": 0.7, "Bader": 0.72}, "dipole_moment_D": 1.44, "highest_filled_level_eV": -5.95, "orbital_gap_eV": 4.82, "zero_point_energy_kJ_per_mol": 1030.7, "entropy_at_298_K_J_per_mol_K": 622, "strongest_harmonic_infrared_bands_[cm⁻¹,km/mol]": [[1463, 170], [1569, 480], [1628, 493], [3047, 151], [3122, 157]], "atoms_Å": "Rh 0.000 0.000 0.000; C 3.286 3.382 0.291; C 1.845 3.891 0.379; C 1.739 5.221 -0.354; C 1.465 4.095 1.849; C 0.935 2.798 -0.184; O 1.030 1.694 0.430; C 0.101 3.056 -1.275; C -0.772 2.148 -1.880; C -1.633 2.567 -3.073; C -1.433 4.014 -3.501; C -3.098 2.356 -2.681; C -1.279 1.643 -4.242; O -0.942 0.942 -1.530; H 3.395 2.438 0.824; H 3.965 4.114 0.734; H 3.584 3.227 -0.748; H 2.418 5.941 0.110; H 0.731 5.637 -0.299; H 2.022 5.131 -1.404; H 0.439 4.458 1.941; H 1.550 3.160 2.402; H 2.129 4.833 2.304; H 0.133 4.047 -1.688; H -2.080 4.228 -4.353; H -0.404 4.209 -3.811; H -1.694 4.714 -2.705; H -3.273 1.322 -2.387; H -3.377 3.003 -1.847; H -3.745 2.594 -3.527; H -0.237 1.773 -4.543; H -1.431 0.600 -3.969; H -1.912 1.876 -5.102; C -0.553 -1.797 -0.937; C -1.564 -1.401 -0.068; H -0.626 -1.576 -1.997; H 0.104 -2.621 -0.683; H -2.430 -0.869 -0.447; H -1.712 -1.910 0.876; C 0.471 -0.627 1.949; C 1.483 -1.022 1.081; H 0.581 0.277 2.539; H -0.236 -1.349 2.340; H 2.387 -0.429 0.990; H 1.581 -2.059 0.780"}}, {"species": "Rh(thd)(C2H4)", "name": "(ethylene)(2,2,6,6-tetramethyl-3,5-heptanedionato)rhodium", "formula": "C13H23O2Rh", "spin": "singlet", "spins_tried": ["singlet", "triplet"], "starts_relaxed": {"by the learned potential": 110, "by DFT, until clearly higher": 5}, "in_PBE0-D3(BJ)": {"bonds_to_the_centre": [{"ligand": "thd", "count": 1, "binds": "by 2 of its 2 possible donor atoms", "distances_Å": {"Rh–O": [1.941, 2.0]}, "sum_of_those_bonds'_orders": 0.96, "ligand's_intrinsic_charge_e": -0.42}, {"ligand": "C2H4", "count": 1, "binds": "by 2 of its 2 possible donor atoms", "distances_Å": {"Rh–C": [2.084, 2.084]}, "sum_of_those_bonds'_orders": 1.15, "ligand's_intrinsic_charge_e": -0.18}], "angles_degrees": {"C2H4–Rh–O": [91, 175], "O–Rh–O": [93]}, "centre's_charge_e": {"intrinsic": 0.6, "Bader": 0.69}, "dipole_moment_D": 1.63, "highest_filled_level_eV": -5.58, "orbital_gap_eV": 3.95, "zero_point_energy_kJ_per_mol": 884.8, "entropy_at_298_K_J_per_mol_K": 584, "strongest_harmonic_infrared_bands_[cm⁻¹,km/mol]": [[1459, 162], [1563, 433], [1605, 281], [3048, 148], [3122, 190]], "atoms_Å": "Rh 0.000 0.000 0.000; C -2.438 -3.725 1.258; C -1.897 -2.892 2.423; C -1.461 -3.826 3.544; C -2.997 -1.962 2.943; C -0.764 -2.014 1.885; O -1.143 -1.258 0.937; C 0.521 -2.083 2.424; C 1.627 -1.330 2.019; C 2.987 -1.501 2.692; C 3.400 -0.138 3.253; C 3.983 -1.933 1.612; C 2.990 -2.528 3.817; O 1.610 -0.468 1.089; H -3.278 -4.334 1.598; H -2.779 -3.082 0.447; H -1.669 -4.394 0.865; H -1.094 -3.277 4.412; H -0.685 -4.520 3.217; H -2.320 -4.418 3.867; H -3.843 -2.554 3.299; H -3.346 -1.296 2.155; H -2.635 -1.353 3.773; H 0.672 -2.781 3.226; H 3.419 0.615 2.466; H 2.707 0.193 4.029; H 4.397 -0.207 3.696; H 4.011 -1.208 0.800; H 4.983 -2.015 2.044; H 3.712 -2.906 1.196; H 3.993 -2.587 4.245; H 2.725 -3.525 3.459; H 2.304 -2.253 4.620; C -1.321 0.067 -1.611; C -1.659 1.058 -0.686; H -0.788 0.327 -2.522; H -1.885 -0.858 -1.662; H -1.392 2.095 -0.872; H -2.491 0.918 -0.005"}}, {"species": "C2H4", "name": "ethylene", "formula": "C2H4", "smiles": "C=C", "spin": "singlet"}], "run_times": ["search over shapes, conformers and spins, with the learned potential OrbMol-v2, 3 runs (6 to 45 atoms): 14 to 911 s each on 4 vCPUs (AMD EPYC).", "PBE0-D3(BJ) relaxations and vibrations, in the DFT code, 2 runs (39 to 45 atoms): 1,394 to 1,564 s each on 16 vCPUs (AMD EPYC).", "single points in four functionals, with PBE0's charges and bond orders, in the DFT code, 2 runs (39 to 45 atoms): 607 to 851 s each on 16 vCPUs (AMD EPYC).", "PBE0-D3(BJ) relaxations and vibrations, in the DFT code (6 atoms): 10 s on 4 vCPUs (AMD EPYC).", "single points in four functionals, with PBE0's charges and bond orders, in the DFT code (6 atoms): 17 s on 4 vCPUs (AMD EPYC).", "PBE0 single points without and with spin–orbit coupling, in the DFT code, 2 runs (39 to 45 atoms): 50 to 89 s each on 16 vCPUs (AMD EPYC).", "PBE0 single points without and with spin–orbit coupling, in the DFT code (6 atoms): 3 s on 4 vCPUs (AMD EPYC).", "PBE0-D3(BJ) single points of the two unrelaxed fragments, in the DFT code (39 atoms): 70 s on 16 vCPUs (AMD EPYC)."]}